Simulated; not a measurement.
{"formula": "BaSm2NiO5", "space_group": "Immm", "property": "phonon spectrum", "method": {"name": "harmonic phonons by finite displacements in r²SCAN+U", "program": "Our DFT code for the forces and phonopy 4.13 for the interpolation, with our own scripts for the force constants and sums", "known_error": "In our tests of r²SCAN on magnetic insulators, mostly with a U, the highest optical frequency at Γ, without any longitudinal shift, was typically 1% from the measured one and at worst 35% (17 crystals), and the entropy, which lacks the spins' part, up to 22% too low (4)."}, "notes": ["The force constants are from frozen waves at 6 distinct wavevectors, on a superlattice that is at least 7 Å across.", "Its magnetic state has less symmetry than its space group, as has any distortion that comes with it, which can split modes, and where it makes two kinds of one named point, the softer is listed.", "The LO–TO splitting is from Born charges and ε∞ found by perturbation theory in our DFT code with PBEsol+U, on the crystal as relaxed in PBEsol+U, with a U of 6.2 eV on Ni, so the longitudinal modes and the highest frequency are less sure than the rest.", "The optical frequencies at Γ are without the shift of the longitudinal modes.", "On a superlattice under 10 Å across the displacements may be off by 5% or more, since it has few of the long waves on which they rest.", "The sums over the modes are given whether or not the crystal survives to each temperature, and leave out anharmonicity, thermal expansion and the spins' part.", "The sums also lack the part of the 4f electrons that are held in the core.", "An instability between the calculated wavevectors could be missed, as could a weak one to a uniform strain.", "The Debye temperature is that of a Debye spectrum with the same mean frequency, and can lie far from the usual one, which rests on the sound waves.", "The dispersion's lines are in the reciprocal axes of the conventional cell, and run from Γ up to the wave that doubles the primitive cell. A point with * is interpolated, which is least sure for the lowest branches, and can make a real mode imaginary. At ζ = 0 the longitudinal modes have their shift for that direction. On a superlattice under 10 Å across, a low mode with * can be off by half or more, as one was in our test of HfVGe. The moments make some equivalent directions unlike. Each line is only one of those, and its indices don't say which.", "Wavevectors q are in the reciprocal axes of the conventional cell.", "Our tests of these vibrations against measurement had no crystal with a partly filled 4f shell in the core.", "The remaining notes are on the crystal's structure and ground state.", "Sm is calculated as trivalent, with its 4f electrons held in the core, so their moment and levels are left out. Its PAW file is pslibrary's, regenerated with an added f projector that was set by agreement with VASP.", "Sm's empty 4f level may really lie below the conduction band, and narrow the gap.", "In our tests on oxides of divalent Mn or Ni, the gap in r²SCAN with a U was mostly too narrow, by up to 1.8 eV.", "r²SCAN+U can choose the wrong magnetic order, or give one to a crystal that really has none."], "structure": {"cell": {"a": 3.809, "b": 5.869, "c": 11.584}, "sites": [["Ba", "2a", 0, 0, 0], ["Sm", "4j", 0.5, 0, 0.2974], ["Ni", "2c", 0.5, 0.5, 0], ["O", "2d", 0.5, 0, 0.5], ["O", "8l", 0, 0.2409, 0.3538]], "relaxed_in": "r²SCAN+U (U = 2.4 eV on Ni)", "starting_structure": "a measured one from the Crystallography Open Database"}, "values": {"has_imaginary_modes": false, "highest_frequency_cm-1": 754, "optical_frequencies_at_gamma_cm-1": [36, 86, 105, 113, 123, 165, 177, 178, 180, 198, 206, 256, 267, 300, 308, 309, 330, 367, 405, 416, 421, 506, 562, 727], "highest_longitudinal_frequency_at_gamma_cm-1": 754, "frequencies_at_zone_boundary_cm-1": {"q = (0, 0, 1)": [29, 66, 68, 80, 94, 109, 114, 141, 146, 159, 180, 184, 195, 206, 248, 262, 283, 322, 326, 354, 390, 423, 450, 474, 539, 584, 727], "q = (0, 1/2, 1/2)": [32, 69, 76, 83, 96, 101, 128, 140, 156, 172, 177, 192, 217, 261, 270, 296, 311, 313, 328, 337, 396, 408, 445, 460, 546, 555, 727], "q = (1/2, 0, 1/2)": [63, 76, 81, 100, 119, 120, 137, 137, 145, 158, 176, 202, 219, 247, 284, 286, 309, 325, 361, 364, 374, 383, 424, 436, 516, 536, 717], "q = (1/2, 1/2, 0)": [77, 80, 92, 102, 102, 134, 143, 143, 149, 164, 188, 213, 244, 248, 295, 298, 328, 332, 339, 378, 390, 399, 430, 431, 485, 530, 716]}, "dispersion_cm-1": {"(ζ, 0, 0)": {"ζ = 0": [0, 0, 0, 55, 86, 105, 113, 123, 165, 177, 178, 198, 206, 220, 256, 267, 300, 308, 330, 367, 405, 416, 421, 454, 506, 562, 754], "ζ = 1/2*": [64, 76, 78, 101, 120, 129, 131, 146, 148, 149, 181, 190, 216, 254, 265, 307, 311, 326, 356, 364, 374, 383, 421, 442, 510, 539, 717], "ζ = 1": [29, 66, 68, 80, 94, 109, 114, 141, 146, 159, 180, 184, 195, 206, 248, 262, 283, 322, 326, 354, 390, 423, 450, 474, 539, 584, 727]}, "(0, ζ, 0)": {"ζ = 0": [0, 0, 0, 36, 91, 105, 123, 136, 166, 177, 178, 180, 198, 206, 256, 300, 308, 309, 323, 330, 405, 416, 421, 506, 521, 562, 727], "ζ = 1/2*": [32, 70, 74, 89, 92, 101, 121, 136, 168, 172, 177, 189, 218, 263, 266, 291, 308, 319, 325, 337, 402, 410, 442, 463, 548, 552, 727], "ζ = 1": [29, 66, 68, 80, 94, 109, 114, 141, 146, 159, 180, 184, 195, 206, 248, 262, 283, 322, 326, 354, 390, 423, 450, 474, 539, 584, 727]}, "(0, 0, ζ)": {"ζ = 0": [0, 0, 0, 36, 86, 112, 113, 123, 165, 177, 178, 180, 206, 218, 256, 267, 300, 309, 330, 367, 387, 405, 421, 506, 544, 565, 727], "ζ = 1/2*": [29, 36, 56, 78, 83, 105, 112, 120, 153, 173, 180, 189, 206, 207, 257, 259, 290, 317, 328, 359, 389, 416, 434, 490, 542, 576, 727], "ζ = 1": [29, 66, 68, 80, 94, 109, 114, 141, 146, 159, 180, 184, 195, 206, 248, 262, 283, 322, 326, 354, 390, 423, 450, 474, 539, 584, 727]}}, "density_of_states": {"bin_width_cm-1": 40, "percent_of_modes": [1, 7, 13, 12, 10, 5, 8, 8, 8, 6, 7, 3, 3, 4, 1, 0, 0, 1, 3]}, "mean_frequency_cm-1": 270, "mean_frequency_by_element_cm-1": {"Ba": 87, "Sm": 152, "Ni": 222, "O": 365}, "debye_temperature_of_the_mean_frequency_K": 519, "widest_gap_cm-1": 132, "branch_groups": [{"branches": 26, "range_cm-1": [0, 584], "kinetic_energy_percent": {"O": 54, "Sm": 23, "Ba": 12, "Ni": 11}}, {"branches": 1, "range_cm-1": [716, 754], "kinetic_energy_percent": {"O": 90}}], "zero_point_energy_meV_per_atom": 50.3, "vibrational_free_energy_meV_per_atom": {"50 K": 50, "100 K": 47, "200 K": 34, "298 K": 12, "600 K": -96, "1000 K": -295}, "vibrational_entropy_J_per_K_mol_atoms": {"50 K": 2.4, "100 K": 7.7, "200 K": 17.8, "298 K": 25.6, "600 K": 41.5, "1000 K": 53.9}, "isochoric_heat_capacity_J_per_K_mol_atoms": {"50 K": 4.8, "100 K": 10.9, "200 K": 18.0, "298 K": 21.1, "600 K": 23.8, "1000 K": 24.5}, "isochoric_specific_heat_at_298_K_J_per_g_K": 0.329, "mean_on_site_force_constant_N_per_m": {"Ba": 75, "Sm": 248, "Ni": 231, "O": 146}, "rms_displacement_along_one_axis_at_298_K_Å": {"Ba": 0.104, "Sm": 0.062, "Ni": 0.076, "O": 0.091}, "rms_displacement_along_one_axis_at_0_K_Å": {"Ba": 0.04, "Sm": 0.03, "Ni": 0.041, "O": 0.06}, "rms_displacement_by_axis_at_298_K_Å": {"Ba": {"a": 0.128, "b": 0.091, "c": 0.087}, "Sm": {"a": 0.064, "b": 0.062, "c": 0.059}, "Ni": {"a": 0.052, "b": 0.092, "c": 0.079}, "O": {"a": 0.086, "b": 0.101, "c": 0.084}}}, "ground_state": {"method": "r²SCAN+U", "program": "our DFT code", "energy_above_hull_meV_per_atom": 0, "magnetic_order_without_4f_moments": "antiferromagnetic"}, "notes_on_the_results": {"notes": ["The zone's boundary is listed only where a wave doubles the cell. The softest mode there has 99% of its kinetic energy on Ba, and moves the atoms mostly along a. Ba moves furthest.", "The forces are those of its calculated antiferromagnetic order at 0 K."]}, "run_times": {"this_property": ["Our DFT code, r²SCAN+U single point, 80 runs (spin-polarised): from 12 s (18 atoms, 64 k-points) to 65 s (36 atoms, 32 k-points) on 16 vCPUs (AMD EPYC), summing to 49 min.", "Our DFT code, PBEsol+U single point (18 atoms, 32 k-points, spin-polarised): 18 s on 4 vCPUs (AMD EPYC).", "Our DFT code, PBEsol+U single point (18 atoms, 160 k-points, spin-polarised): 18 s on 16 vCPUs (AMD EPYC).", "Our DFT code, PBEsol+U relaxation (18 atoms, 32 k-points, spin-polarised, 7 steps): 37 s on 16 vCPUs (AMD EPYC).", "Our DFT code, PBEsol+U single point with band energies, 3 runs (18 atoms, 160 k-points, spin-polarised): from 13 s (bands at 27 k-points) to 24 s (bands at 69 k-points) on 16 vCPUs (AMD EPYC), summing to 57 s.", "Our DFT code, PBEsol+U DFPT permittivity and Born charges with their ground state (18 atoms, 63 k-points, 192-point k-mesh for the field's response in a reduced basis, spin-polarised): 3.9 min on 16 vCPUs (AMD EPYC).", "phonopy, phonon spectrum and thermal properties from given force constants (9 atoms): 3 s on 4 vCPUs (Intel Xeon).", "phonopy, phonon density of states from given force constants (9 atoms): 2 s on 4 vCPUs (Intel Xeon).", "phonopy, phonon dispersion from given force constants (9 atoms): 1 s on 4 vCPUs (Intel Xeon).", "Together these used 15 vCPU-hours."]}}